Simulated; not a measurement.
{"material": "amorphous SiO₂/largely crystalline HfO₂ with an oxide layer of 75% Ga and 25% Eu", "family": "dipole layers between amorphous silica and largely crystalline hafnia", "design": {"dopant": "Eu", "codopant": "Ga", "share": 75}, "added_cations_1e14_per_cm2": {"Eu": 1.81, "Ga": 5.44}, "method": "Learned potentials made this structure. NEP89 quenched the two films, and PET-MAD relaxed them, and then, with every mass set to 25 u, melted the middle of the stack at 5000 K, held it at 3200 K for 4.5 ps, cooled it to 1400 K in 9 ps and then to 100 K, and relaxed it. r²SCAN in VASP at 420 eV (PAW, Γ point, dipole correction) then relaxed it for up to 12 steps, towards 0.12 eV/Å. Atoms tagged 0 stayed where the potentials put them, and those tagged 2 moved as one body. A threshold shift is the vacuum step of a blank, which is the same stack with a layer of HfO₂, less this stack's. The learned potential is poor for open 4f shells, so it melted Y in place of Eu, and only the DFT relaxation tells the two apart. There Eu is trivalent, with its 4f electrons held in the core, so their levels are left out of the gap. Our DFT code has no PAW file of Eu, Gd or Yb with 4f in the core, so VASP calculated these cells. The undoped ones are our DFT code's.", "check_against_measurements": "This method missed its check: for six elements, differences between mean shifts were 0.32 V off, where 0.25 was allowed and predicting no change gives 0.44. That supports a large change's direction, and not its size. The other quantities are unchecked. No measured shift was compared for Eu. No measured shift was compared for Ga.", "limits": "There is no silicon channel, gate metal or fixed charge, and the layer was put at the interface by hand. The potentials have no explicit long-range electrostatics. PET-MAD's energies favour large dipoles more than r²SCAN's do, so it probably exaggerates differences between layers. The slab's free faces can set its gap. The melt's height is fixed by an assumed volume for each oxide, which the added thickness mostly repeats.", "note": "This is one small glass. Its step scatters from glass to glass by 0.6 to 1.2 V, depending on the layer, so only the mean of many is a prediction. A state's shares are of its weight inside VASP's PAW spheres, and another division would give other shares.", "zero_of_the_shifts": "The blank only adds HfO₂ to HfO₂, which should shift nothing, yet its vacuum step lies 0.26 ± 0.05 V from that of the stack with no layer, for an unknown cause. So the zero of these shifts is unsure by about that much, and those from the blank were mostly more negative than the measured ones. This layer's mean shift is negative from the blank and positive from the stack with no layer, so the calculation doesn't show which way it moves a threshold.", "threshold_shift_of_all_cells_V": {"mean": -0.096, "standard_error": 0.076, "cells": 128, "mean_from_the_stack_with_no_layer": 0.169}, "r2SCAN": {"vacuum_step_hafnia_less_silica_eV": -1.42, "slab_gap_eV": 4.121, "highest_filled_state_shares": {"O": 0.94, "Si": 0.0, "Hf": 0.06, "Eu": 0.0, "Ga": 0.0}, "lowest_empty_state_shares": {"O": 0.37, "Si": 0.03, "Hf": 0.31, "Eu": 0.04, "Ga": 0.26}, "threshold_shift_V": -0.173, "largest_force_left_eV_per_angstrom": 0.119, "dopants": {"Eu": {"effective_coordination_number": 5.22, "oxygen_bond_angstrom": 2.311, "share_of_its_oxygens_on_Si": 0.5, "share_of_its_oxygens_on_Hf": 0.58}, "Ga": {"effective_coordination_number": 4.09, "oxygen_bond_angstrom": 1.869, "share_of_its_oxygens_on_Si": 0.42, "share_of_its_oxygens_on_Hf": 0.53}}, "Si_O_Si_bridges": 41, "oxygens_on_one_Si": 14, "O_O_bonds": 0}, "structure_from_the_learned_potentials": {"cell_angstrom": [10.5, 10.5, 29.0], "elements": "O O O Si O Si O Si O O O Si Si O Si O Si O O Si O O O Si Si O O O Si Si O Si O Si O Si O Si O Si O O Si O Si O O O O Si O O O O O O O O O O Si O Si O Si O O O O O Si O O O O O Hf O Hf Hf Hf Hf O O O O Hf O O Hf O O Hf O O Hf O O Hf O O O Hf O O O O Hf O Hf Hf O O O Hf O Hf O Hf O Hf O O Hf O O O O O O O O O O Hf Hf O Hf O Hf O O Hf O Eu Ga O O Ga Ga O O O O O O O Ga Ga O Eu O O Ga", "tags": "00010110010111000001011011011100011010101001101101001010110000110101000111112111221121212222221222112111212122122211121211122221211211212212211211111111111111111111", "positions_angstrom": [[5.747, 2.725, 7.838], [1.735, 3.892, 5.869], [0.318, 4.396, 8.016], [6.164, 3.122, 9.326], [6.294, 5.914, 7.698], [8.084, 1.873, 16.449], [2.217, 4.148, 10.0], [0.259, 4.372, 6.388], [9.318, 0.576, 5.608], [2.199, 4.856, 15.702], [5.131, 6.697, 5.602], [9.738, 8.571, 11.428], [0.825, 4.844, 9.514], [3.057, 2.525, 11.908], [8.843, 1.992, 6.268], [10.344, 5.91, 5.985], [7.461, 5.685, 8.8], [9.013, 8.357, 6.247], [1.593, 8.544, 7.972], [6.803, 7.966, 10.797], [6.5, 4.325, 5.647], [5.655, 8.808, 10.017], [9.888, 9.921, 12.364], [5.953, 2.95, 6.249], [1.549, 7.976, 9.477], [6.391, 7.813, 12.367], [3.918, 0.04, 8.834], [10.168, 4.523, 10.597], [9.77, 6.617, 13.798], [4.243, 8.938, 9.203], [9.634, 3.344, 5.778], [9.035, 6.769, 6.449], [1.346, 0.962, 8.64], [3.454, 3.806, 10.992], [6.773, 3.597, 12.449], [6.416, 5.857, 6.069], [0.388, 8.708, 10.322], [2.049, 9.017, 6.489], [6.744, 1.94, 10.272], [10.226, 0.905, 8.671], [7.06, 6.482, 10.158], [4.352, 7.884, 7.941], [3.193, 3.701, 6.597], [1.213, 6.419, 9.45], [6.674, 7.158, 13.812], [0.735, 9.336, 5.632], [3.004, 8.373, 10.107], [7.258, 0.742, 15.644], [9.304, 1.963, 7.837], [6.813, 2.028, 11.884], [8.743, 6.346, 8.022], [9.842, 10.011, 7.944], [10.233, 5.021, 13.921], [4.4, 3.028, 5.684], [8.257, 8.691, 10.766], [3.531, 5.275, 7.078], [4.804, 3.603, 10.053], [3.945, 4.962, 12.024], [7.236, 1.981, 5.933], [2.794, 10.474, 6.596], [9.833, 9.723, 6.344], [7.792, 6.409, 5.494], [9.764, 0.924, 11.812], [0.272, 2.0, 12.498], [3.943, 6.858, 6.704], [9.795, 0.985, 10.216], [7.516, 4.09, 9.117], [9.947, 7.2, 12.263], [2.828, 7.73, 5.891], [3.059, 2.506, 7.72], [2.815, 0.906, 7.949], [8.388, 1.705, 12.256], [4.998, 8.883, 17.216], [3.034, 0.332, 13.443], [6.003, 3.024, 19.795], [10.391, 5.395, 17.051], [0.452, 5.681, 23.076], [0.723, 2.664, 17.492], [7.302, 7.487, 19.161], [4.268, 9.45, 18.979], [2.203, 8.345, 21.971], [7.451, 5.682, 23.076], [8.132, 6.462, 13.871], [0.225, 7.876, 17.878], [7.452, 6.934, 21.492], [5.64, 0.573, 19.231], [9.201, 8.345, 21.974], [8.145, 5.607, 18.95], [7.45, 4.21, 21.688], [5.698, 3.094, 21.978], [0.45, 9.46, 21.688], [9.2, 4.534, 23.503], [7.453, 0.429, 23.082], [7.449, 1.683, 21.5], [9.109, 2.916, 19.811], [0.451, 0.428, 23.082], [5.706, 9.782, 23.503], [2.201, 4.531, 23.505], [4.043, 2.287, 19.221], [2.154, 2.71, 19.866], [7.454, 9.462, 21.684], [1.658, 2.252, 15.043], [6.274, 4.55, 18.19], [4.402, 4.615, 18.992], [5.696, 1.726, 23.454], [10.484, 7.552, 14.823], [2.199, 6.974, 23.443], [0.25, 1.853, 19.394], [5.701, 6.976, 23.445], [3.95, 5.681, 23.074], [0.362, 3.854, 15.884], [3.948, 4.208, 21.685], [9.199, 9.78, 23.506], [9.203, 1.724, 23.454], [10.209, 6.218, 18.88], [9.157, 0.275, 19.921], [9.575, 9.549, 18.38], [2.198, 1.721, 23.456], [4.885, 6.895, 16.194], [5.698, 4.536, 23.5], [2.006, 1.1, 16.889], [6.196, 6.555, 17.765], [5.608, 8.202, 19.907], [2.199, 3.091, 21.98], [0.451, 6.933, 21.49], [3.951, 6.934, 21.49], [2.204, 9.779, 23.501], [2.75, 8.283, 19.741], [9.204, 6.974, 23.448], [3.156, 0.55, 18.565], [1.485, 5.536, 19.394], [0.451, 1.681, 21.498], [3.427, 7.733, 14.991], [4.522, 3.071, 14.348], [9.199, 3.093, 21.979], [3.248, 6.255, 19.457], [3.948, 1.682, 21.498], [5.704, 8.345, 21.971], [9.182, 8.023, 19.794], [3.953, 0.428, 23.081], [3.956, 9.461, 21.687], [7.721, 8.956, 17.747], [7.505, 1.518, 19.383], [0.451, 4.208, 21.688], [9.254, 3.894, 12.333], [4.68, 1.241, 13.901], [9.066, 2.814, 15.578], [5.846, 1.008, 12.581], [3.239, 9.534, 14.81], [6.32, 9.749, 16.174], [6.404, 8.126, 15.104], [3.624, 2.483, 17.183], [1.916, 9.818, 16.029], [5.16, 4.806, 16.441], [3.381, 6.806, 17.548], [8.78, 1.027, 17.673], [7.12, 2.795, 17.476], [1.976, 1.848, 13.228], [5.199, 4.426, 13.203], [0.71, 0.239, 18.248], [1.527, 7.139, 16.224], [5.603, 5.973, 14.155], [4.774, 0.023, 15.266], [3.689, 3.805, 15.906]]}, "structure_after_r2SCAN": {"cell_angstrom": [10.5, 10.5, 29.0], "elements": "O O O Si O Si O Si O O O Si Si O Si O Si O O Si O O O Si Si O O O Si Si O Si O Si O Si O Si O Si O O Si O Si O O O O Si O O O O O O O O O O Si O Si O Si O O O O O Si O O O O O Hf O Hf Hf Hf Hf O O O O Hf O O Hf O O Hf O O Hf O O Hf O O O Hf O O O O Hf O Hf Hf O O O Hf O Hf O Hf O Hf O O Hf O O O O O O O O O O Hf Hf O Hf O Hf O O Hf O Eu Ga O O Ga Ga O O O O O O O Ga Ga O Eu O O Ga", "tags": "00010110010111000001011011011100011010101001101101001010110000110101000111112111221121212222221222112111212122122211121211122221211211212212211211111111111111111111", "positions_angstrom": [[5.747, 2.725, 7.838], [1.735, 3.892, 5.869], [0.318, 4.396, 8.016], [6.162, 3.147, 9.313], [6.294, 5.914, 7.698], [8.135, 2.104, 16.245], [2.237, 4.264, 9.923], [0.259, 4.372, 6.388], [9.318, 0.576, 5.608], [2.234, 5.054, 15.559], [5.131, 6.697, 5.602], [9.758, 8.67, 11.353], [0.796, 4.892, 9.506], [3.086, 2.65, 11.82], [8.843, 1.992, 6.268], [10.344, 5.91, 5.985], [7.461, 5.685, 8.8], [9.013, 8.357, 6.247], [1.593, 8.544, 7.972], [6.863, 8.029, 10.712], [6.5, 4.325, 5.647], [5.699, 8.847, 9.944], [9.839, 9.982, 12.343], [5.953, 2.95, 6.249], [1.563, 8.01, 9.486], [6.492, 7.951, 12.29], [3.918, 0.04, 8.834], [10.167, 4.539, 10.604], [9.779, 6.779, 13.722], [4.258, 8.946, 9.19], [9.634, 3.344, 5.778], [9.035, 6.769, 6.449], [1.346, 0.962, 8.64], [3.467, 3.938, 10.915], [6.768, 3.662, 12.37], [6.416, 5.857, 6.069], [0.468, 8.843, 10.324], [2.049, 9.017, 6.489], [6.706, 1.948, 10.246], [10.226, 0.905, 8.671], [7.076, 6.508, 10.146], [4.352, 7.884, 7.941], [3.193, 3.701, 6.597], [1.111, 6.484, 9.467], [6.733, 7.268, 13.722], [0.735, 9.336, 5.632], [3.036, 8.355, 10.1], [7.326, 0.941, 15.469], [9.304, 1.963, 7.837], [6.831, 2.077, 11.848], [8.743, 6.346, 8.022], [9.842, 10.011, 7.944], [10.353, 5.234, 13.909], [4.4, 3.028, 5.684], [8.313, 8.749, 10.61], [3.531, 5.275, 7.078], [4.824, 3.712, 10.002], [3.944, 5.111, 11.934], [7.236, 1.981, 5.933], [2.794, 10.474, 6.596], [9.833, 9.723, 6.344], [7.792, 6.409, 5.494], [9.774, 0.996, 11.804], [0.293, 2.057, 12.481], [3.943, 6.858, 6.704], [9.801, 1.012, 10.208], [7.516, 4.09, 9.117], [9.945, 7.285, 12.167], [2.828, 7.73, 5.891], [3.059, 2.506, 7.72], [2.815, 0.906, 7.949], [8.401, 1.784, 12.225], [5.026, 9.03, 17.069], [3.115, 0.493, 13.394], [6.002, 3.237, 19.58], [10.439, 5.607, 16.946], [0.429, 5.926, 22.847], [0.752, 2.857, 17.334], [7.306, 7.702, 18.984], [4.272, 9.664, 18.779], [2.18, 8.591, 21.742], [7.428, 5.927, 22.847], [8.156, 6.48, 13.764], [0.216, 8.12, 17.735], [7.43, 7.18, 21.263], [5.665, 0.773, 19.026], [9.178, 8.59, 21.745], [8.199, 5.863, 18.781], [7.427, 4.456, 21.459], [5.676, 3.34, 21.749], [0.428, 9.706, 21.459], [9.177, 4.779, 23.274], [7.43, 0.675, 22.853], [7.426, 1.929, 21.271], [9.092, 3.145, 19.608], [0.429, 0.674, 22.853], [5.683, 10.028, 23.274], [2.178, 4.777, 23.276], [4.02, 2.504, 19.049], [2.138, 2.943, 19.662], [7.431, 9.708, 21.456], [1.69, 2.435, 14.942], [6.287, 4.74, 18.017], [4.402, 4.81, 18.799], [5.673, 1.972, 23.225], [10.368, 7.824, 14.719], [2.177, 7.22, 23.214], [0.221, 2.081, 19.189], [5.678, 7.222, 23.217], [3.927, 5.927, 22.845], [0.43, 4.086, 15.781], [3.925, 4.454, 21.457], [9.176, 10.026, 23.277], [9.18, 1.97, 23.225], [10.234, 6.478, 18.75], [9.124, 0.502, 19.726], [9.578, 9.792, 18.199], [2.176, 1.967, 23.228], [4.924, 7.074, 16.055], [5.676, 4.781, 23.271], [2.021, 1.279, 16.748], [6.208, 6.732, 17.635], [5.605, 8.419, 19.702], [2.176, 3.337, 21.752], [0.428, 7.179, 21.262], [3.929, 7.18, 21.262], [2.181, 10.025, 23.272], [2.761, 8.506, 19.519], [9.181, 7.22, 23.219], [3.159, 0.767, 18.422], [1.524, 5.798, 19.224], [0.428, 1.927, 21.27], [3.503, 7.896, 14.825], [4.562, 3.231, 14.249], [9.176, 3.339, 21.751], [3.29, 6.466, 19.269], [3.925, 1.928, 21.27], [5.681, 8.591, 21.743], [9.159, 8.286, 19.604], [3.931, 0.674, 22.852], [3.933, 9.707, 21.458], [7.724, 9.193, 17.54], [7.495, 1.739, 19.176], [0.428, 4.454, 21.46], [9.228, 4.004, 12.418], [4.755, 1.403, 13.88], [9.108, 3.055, 15.356], [5.89, 1.049, 12.563], [3.351, 9.701, 14.741], [6.446, 9.902, 16.087], [6.503, 8.251, 15.003], [3.627, 2.662, 17.028], [1.986, 9.971, 15.936], [5.199, 4.986, 16.296], [3.417, 6.982, 17.372], [8.84, 1.275, 17.486], [7.16, 3.019, 17.271], [2.026, 1.977, 13.149], [5.224, 4.566, 13.088], [0.718, 0.444, 18.097], [1.536, 7.384, 16.057], [5.624, 6.12, 14.03], [4.859, 0.199, 15.246], [3.712, 3.994, 15.775]]}, "run_times": ["melt and quench of 2 cells with the learned potential PET-MAD, 64 runs (164 atoms): 3,142 to 5,667 s each on 4 vCPUs (AMD EPYC).", "r²SCAN relaxation in VASP, 128 runs (164 atoms): 1,102 to 7,473 s each on 16 vCPUs (AMD EPYC, Intel Xeon).", "HSE06 single point in VASP, 4 runs (164 atoms): 1,458 to 1,995 s each on 16 vCPUs (AMD EPYC, Intel Xeon)."]}